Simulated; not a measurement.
{"formula": "MgAg14Ga", "space_group": "Amm2", "property": "relaxed structure and formation energy", "method": {"name": "r²SCAN", "program": "dft", "known_error": "On alloys and other crystals with few anions or none in our tests, it missed measured formation enthalpies by 0.05 eV per atom and volumes by 1.5% on average. Its competing phases and elements may have used any of our builds. Put on one zero, their energies agreed within 0.13 meV per atom in nine of ten, but about one magnetic run in fifty ended in another state."}, "notes": ["A learned potential took the relaxation's first steps, and DFT finished it. No distortion of lower symmetry was looked for, except any that an order of spins or orbitals brings, so the crystal may be unstable against one.", "The hull is built from a list of measured and predicted phases of these elements, in the same method. Most of those were relaxed by a learned potential and then loosely by DFT, which in a few left the potential's cell as it was.", "In our tests the cohesive energies of 22 transition metals missed by 0.4 eV per atom on average, and a compound carries its elements' errors in proportion.", "The states at the Fermi level are averaged over about 0.1 eV.", "A label such as Ag1 counts that element's sites, in the structure's order.", "The formation energy is relative to hcp Mg, fcc Ag and α-Ga.", "Our list of phases has no other structure of this formula, so none was compared."], "values": {"formation_energy_eV_per_atom": -0.023, "energy_above_hull_meV_per_atom": 13, "cohesive_energy_eV_per_atom": 2.82, "band_gap_eV": 0.0, "states_at_fermi_level_per_eV_per_atom": 0.34, "unenhanced_sommerfeld_coefficient_mJ_per_K2_per_mol_of_atoms": 0.79, "density_g_per_cm3": 9.64, "volume_Å3_per_atom": 17.26, "magnetic_order": "none", "dimensions_of_bonding": 3, "is_polar": true, "nearest_neighbours_Å": {"Ag–Ga": 2.87, "Ag–Ag": 2.88, "Mg–Ag": 2.88}, "neighbours": {"Mg": "10 Ag (6 at 2.88, 2 at 2.90 and 2 at 2.92 Å) and 2 Ga at 2.93 Å [anticuboctahedron]", "Ag1, Ag2 and Ag6": "12 Ag at 2.88 to 2.94 Å [anticuboctahedron]", "Ag3": "11 Ag at 2.88 to 2.93 Å and 1 Ga at 2.91 Å [cuboctahedron]", "Ag4": "11 Ag at 2.88 to 2.93 Å and 1 Mg at 2.92 Å [cuboctahedron]", "Ag5": "2 Ga at 2.87 and 2.91 Å, 2 Mg at 2.88 and 2.90 Å and 8 Ag at 2.88 to 2.94 Å [anticuboctahedron]", "Ag7": "1 Ga at 2.87 Å, 1 Mg at 2.88 Å and 10 Ag at 2.88 to 2.93 Å [cuboctahedron]", "Ga": "10 Ag (6 at 2.87 and 4 at 2.91 Å) and 2 Mg at 2.93 Å [anticuboctahedron]"}, "lowest_mixture_of_other_formulas": [{"formula": "Ag", "share_of_atoms": 0.385}, {"formula": "Mg3Ag13", "space_group": "P4mm", "share_of_atoms": 0.333, "formation_energy_eV_per_atom": -0.098, "structure_is_by_analogy": true}, {"formula": "Ag7Ga2", "space_group": "P-62m", "share_of_atoms": 0.281, "formation_energy_eV_per_atom": -0.014, "structure_is_by_analogy": true}], "energy_above_that_mixture_meV_per_atom": 13}, "structure": {"cell": {"a": 9.468, "b": 5.85, "c": 9.974}, "sites": [["Mg", "2a", 0, 0, 0], ["Ag", "2b", 0.5, 0, 0.1615], ["Ag", "2b", 0.5, 0, 0.6607], ["Ag", "4c", 0.2481, 0, 0.3307], ["Ag", "4c", 0.2519, 0, 0.8304], ["Ag", "4d", 0, 0.2488, 0.7507], ["Ag", "4e", 0.5, 0.249, 0.4118], ["Ag", "8f", 0.2478, 0.2501, 0.0797], ["Ga", "2a", 0, 0, 0.5031]], "relaxed_in": "r²SCAN", "before_relaxation": {"source": "a calculated one from the Alexandria database", "space_group": "Amm2", "cell": {"a": 9.615, "b": 5.905, "c": 10.064}, "sites": [["Mg", "2a", 0, 0, 0], ["Ag", "2b", 0.5, 0, 0.1622], ["Ag", "2b", 0.5, 0, 0.6616], ["Ag", "4c", 0.2492, 0, 0.3309], ["Ag", "4c", 0.252, 0, 0.8307], ["Ag", "4d", 0, 0.2492, 0.7509], ["Ag", "4e", 0.5, 0.2492, 0.4129], ["Ag", "8f", 0.2482, 0.2499, 0.0798], ["Ga", "2a", 0, 0, 0.5039]]}}, "notes_on_the_results": {"notes": ["The relaxed crystal is itself among the listed phases, one from Alexandria.", "No lower state came from starting with parallel spins."]}, "run_times": {"relaxation_and_ground_state": ["The learned potential PET-MAD, first guess at the structure, which DFT may not use (16 atoms): 12 s on 4 vCPUs (Intel Xeon).", "r²SCAN single point, 2 runs (16 atoms): 15 s (120 k-points, light settings) and 16 s (32 k-points, spin-polarised) on 4 vCPUs (AMD EPYC).", "r²SCAN single point, 3 runs (16 atoms): from 17 s (120 k-points, spin-polarised, light settings) to 60 s (864 k-points) on 16 vCPUs, summing to 96 s.", "r²SCAN relaxation, 2 runs (16 atoms, 5 steps): 26 s (144 k-points) and 80 s (864 k-points) on 16 vCPUs.", "r²SCAN single point with band energies (16 atoms, 180 k-points, bands at 154 k-points): 25 s on 16 vCPUs (AMD EPYC).", "Together these used 63 vCPU-minutes."]}}